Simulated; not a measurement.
{"property": "binding energies and charge levels of a defect pair", "host": "wurtzite AlN", "formula": "AlN", "space_group": "P6_3mc", "defect": "S on a site of N next to Zr on a site of Al", "symbol": "S_N–Zr_Al", "method": "The defects' values and the gaps are calculated by DFT, and not measured. The main ones are the hybrid HSE06's, with PBE0's and r²SCAN's beside them where those were obtained. The program is the DFT code, a plane-wave PAW code, at 420 eV, with one mean-value k-point in each supercell. In every functional the cell is held at r²SCAN's lattice, and the host's sites and the distances between them are r²SCAN's. At each charge r²SCAN relaxed many starts in the small cell (sites, bonds made or broken, spins and random moves), and the best of those in the main cell. HSE06 then relaxed the best few at the charges that might be stable, with further starts where a carrier might settle on one atom. PBE0, whose gap is wider, relaxed HSE06's lowest states again. Charged cells have Kumagai and Oba's correction (Phys. Rev. B 89, 195205), by our own code, with the static permittivity. Band edges are the perfect crystal's in the same functional, a hybrid's from a coarse mesh plus r²SCAN's change to a fine one, and they aren't shifted to the measured gap. As a check of the size, r²SCAN's lowest structures were relaxed again in the large cell. There is no spin–orbit coupling, dispersion term or vibrational energy. Each run's spin is collinear and fixed. Open shells with no net spin were tried only on dangling bonds in a covalent crystal, or where some moments had turned over by themselves. Holes on separate anions were mostly tried only with parallel spins, so their net spin is undecided.", "known_error": "Against 60 measured levels of pairs, most of them in Si and none a deep one in an oxide, this method's HSE06 missed by 0.09 eV on average and by at most 0.42, so close levels or spins may be in the wrong order, and 14 of the 60 came out metastable or at or beyond a band's edge. Against 18 measured binding energies HSE06 missed by 0.21 eV on average and by at most 0.74, nearly always binding too strongly. Other functionals' values weren't checked against measurements. Levels in wide-gap oxides and nitrides are probably less sure, since they move with the share of exact exchange. The large cell moved about 95% of r²SCAN's levels and bindings by 0.09 eV or less, though it tends to move a layered host's further. Searching 61 defects again, with three times the random moves, found a lower state in HSE06 for 5 of them, by 0.2 to 0.5 eV, and at 7 of 183 stable charges.", "definitions": "The two parts are nearest neighbours of their kinds of site, and an interstitial lies beside its partner or on an atom beside it. A binding energy is the separate parts' energy less the pair's, so it's positive where they attract. At a fixed charge the parts share it in the cheapest way that their counted states allow, which may leave a hole (h⁺) or an electron (e⁻) to the crystal. At a given Fermi level each has its own stable charge, and electrons come and go at that level. A neutral defect is the lowest of its neutral state and its charged ones with their carriers given to the crystal, at the band's edge or self-trapped. Each charge has the lowest sites, shape and spin that were found for it, so a level may join states on unlike sites. Levels are thermodynamic. Stable charges, structures and unlabelled values are HSE06's. A level at or just beyond an edge is of a localised state, and may lie inside the real gap, above all where HSE06's is too narrow. Another functional's values are for the same charges, from its own valence band, and may lie outside its own gap. They're left out where no such state was obtained in it, or its lowest isn't counted. A state isn't counted if a carrier has over 30% of its weight spread on the far half of the atoms, so shallow, hydrogen-like levels are missing, and such a donor or acceptor shows as charged across the gap. Nor is one in which the host breaks down at an extreme charge, by joining its anions with more holes than the parts bring or by further atoms leaving their sites, though most that have a milder charge's shape do count, as do most pairs with v_O at +2. Such states weren't searched in full. A state's energy is its cell's less the perfect cell's, with its electrons exchanged at the valence band's top and no reservoir for its atoms. Its nearest atoms are in Å from its middle. An atom's moment is the spin in its share of the cell, which can be a neighbour's dangling bond's. A small v is a vacancy.", "notes_with_values_in_HSE06_unless_they_name_another_method": [], "band_gap_eV": {"HSE06": 5.6, "PBE0": 6.32, "r2SCAN": 4.88}, "binding_energies": {"at_fixed_charge": [{"reaction": "S_N(+1) + Zr_Al(+1) → S_N–Zr_Al(+2)", "binding_eV": {"HSE06": -0.74, "PBE0": -0.74, "r2SCAN": -0.76, "r2SCAN_in_the_large_cell": -0.72}}, {"reaction": "S_N(+1) + Zr_Al(0) → S_N–Zr_Al(+1)", "binding_eV": {"HSE06": 0.38, "PBE0": 0.38, "r2SCAN": 0.38, "r2SCAN_in_the_large_cell": 0.4}}, {"reaction": "S_N(+1) + Zr_Al(-1) → S_N–Zr_Al(0)", "binding_eV": {"HSE06": 1.27, "PBE0": 1.26, "r2SCAN": 1.23, "r2SCAN_in_the_large_cell": 1.24}}, {"reaction": "S_N(0) + Zr_Al(-1) → S_N–Zr_Al(-1)", "binding_eV": {"HSE06": 1.02, "PBE0": 1.0, "r2SCAN": 0.94, "r2SCAN_in_the_large_cell": 0.96}}], "by_fermi_level_in_HSE06": [{"fermi_level": "the valence band's top", "reaction": "S_N(+1) + Zr_Al(+1) → S_N–Zr_Al(+2)", "binding_eV": {"HSE06": -0.74}}, {"fermi_level": "mid-gap", "reaction": "S_N(+1) + Zr_Al(+1) → S_N–Zr_Al(+2)", "binding_eV": {"HSE06": -0.74}}, {"fermi_level": "the conduction band's bottom", "reaction": "S_N(0) + Zr_Al(-1) → S_N–Zr_Al(-1)", "binding_eV": {"HSE06": 1.02}}], "between_neutral_defects_in_HSE06": {"binding_eV": {"HSE06": 1.31}, "with_their_carriers_in_the_crystal": []}, "further_apart_in_r2SCAN": {"charge": 2, "about": "Some pairings beyond nearest neighbours, on the nearest pair's kinds of site, each relaxed once at its spin, with no search. A negative energy means that it's bound more strongly.", "pairings": [{"sites_apart_Å": 3.08, "energy_above_the_nearest_pair_eV": {"r2SCAN": -0.53}}, {"sites_apart_Å": 3.64, "energy_above_the_nearest_pair_eV": {"r2SCAN": -0.42}}, {"sites_apart_Å": 3.64, "energy_above_the_nearest_pair_eV": {"r2SCAN": -0.4}}, {"sites_apart_Å": 4.37, "energy_above_the_nearest_pair_eV": {"r2SCAN": -0.27}}, {"sites_apart_Å": 4.37, "energy_above_the_nearest_pair_eV": {"r2SCAN": -0.26}}, {"sites_apart_Å": 4.37, "energy_above_the_nearest_pair_eV": {"r2SCAN": -0.24}}]}}, "stable_charges_in_HSE06": [2, 1, 0, -1], "charge_transition_levels": [{"transition": "(+2/+1)", "above_valence_band_eV": {"HSE06": 3.47, "PBE0": 3.85, "r2SCAN": 2.93, "r2SCAN_in_the_large_cell": 2.94}, "below_conduction_band_in_HSE06_eV": 2.13}, {"transition": "(+1/0)", "above_valence_band_eV": {"HSE06": 4.36, "PBE0": 4.75, "r2SCAN": 3.81, "r2SCAN_in_the_large_cell": 3.81}, "below_conduction_band_in_HSE06_eV": 1.24}, {"transition": "(0/-1)", "above_valence_band_eV": {"HSE06": 5.54, "PBE0": 5.94, "r2SCAN": 4.95, "r2SCAN_in_the_large_cell": 4.95}, "below_conduction_band_in_HSE06_eV": 0.06}], "parts_alone": {"S_N": {"stable_charges_in_HSE06": [1, 0], "charge_transition_levels": [{"transition": "(+1/0)", "above_valence_band_eV": {"HSE06": 5.29, "PBE0": 5.67, "r2SCAN": 4.65, "r2SCAN_in_the_large_cell": 4.67}, "below_conduction_band_in_HSE06_eV": 0.3}], "levels_at_or_just_beyond_an_edge_in_HSE06": [{"transition": "(0/-1)", "above_valence_band_eV": {"HSE06": 5.71, "PBE0": 6.09, "r2SCAN": 5.27, "r2SCAN_in_the_large_cell": 5.22}, "below_conduction_band_in_HSE06_eV": -0.11, "below_conduction_band_in_PBE0_eV": 0.24}]}, "Zr_Al": {"stable_charges_in_HSE06": [1, 0, -1], "charge_transition_levels": [{"transition": "(+1/0)", "above_valence_band_eV": {"HSE06": 4.59, "PBE0": 4.97, "r2SCAN": 4.07, "r2SCAN_in_the_large_cell": 4.07}, "below_conduction_band_in_HSE06_eV": 1.01}, {"transition": "(0/-1)", "above_valence_band_eV": {"HSE06": 5.25, "PBE0": 5.64, "r2SCAN": 4.66, "r2SCAN_in_the_large_cell": 4.64}, "below_conduction_band_in_HSE06_eV": 0.35}]}}, "states": [{"method": "HSE06", "charge": 2, "stable_for_fermi_levels_eV": [0.0, 3.47], "net_spin_μB": 0, "structure": "One S lies on a 4-fold site of N, with 3 Al at 2.22 Å and 1 Zr at 2.46 Å. One Zr lies 0.59 Å from a 4-fold site of Al, with 4 N at 2.01 to 2.33 Å and 1 S at 2.46 Å. Those two atoms are 2.46 Å apart.", "energy_eV": {"HSE06": -4168.633}, "of_which_Kumagai_Oba_correction_eV": 1.2, "nearest_atoms": ["S 0.00 0.00 1.23", "Zr 0.00 0.00 -1.23", "N 1.74 -1.01 -1.33", "N -1.74 -1.01 -1.33", "N 0.00 2.01 -1.33", "Al 1.81 -1.05 1.95", "Al -1.81 -1.05 1.95", "Al 0.00 2.10 1.95", "N 0.00 0.00 -3.56"]}, {"method": "HSE06", "charge": 1, "stable_for_fermi_levels_eV": [3.47, 4.36], "net_spin_μB": 1, "structure": "One S lies on a 4-fold site of N, with 3 Al at 2.20 Å and 1 Zr at 2.44 Å. One Zr lies 0.56 Å from a 4-fold site of Al, with 4 N at 2.04 to 2.42 Å and 1 S at 2.44 Å. Those two atoms are 2.44 Å apart. Its largest moments, in μB, are 0.57 on Zr.", "energy_eV": {"HSE06": -4165.166}, "of_which_Kumagai_Oba_correction_eV": 0.393, "nearest_atoms": ["S 0.00 -0.05 1.22", "Zr 0.00 0.05 -1.22", "N -1.81 0.98 -1.38", "N 1.81 0.98 -1.38", "N 0.00 -2.08 -1.35", "Al 0.00 -2.13 1.93", "Al 1.80 1.00 1.93", "Al -1.80 1.00 1.93", "N 0.00 -0.04 -3.63"]}, {"method": "HSE06", "charge": 0, "stable_for_fermi_levels_eV": [4.36, 5.54], "net_spin_μB": 2, "structure": "One S lies on a 4-fold site of N, with 3 Al at 2.19 Å and 1 Zr at 2.43 Å. One Zr lies 0.57 Å from a 4-fold site of Al, with 4 N at 2.12 to 2.46 Å and 1 S at 2.43 Å. Those two atoms are 2.43 Å apart. Its largest moments, in μB, are 1.02 on Zr and 0.14 on S.", "energy_eV": {"HSE06": -4160.805}, "of_which_Kumagai_Oba_correction_eV": 0, "nearest_atoms": ["S 0.00 0.00 1.21", "Zr 0.00 0.00 -1.21", "N -1.83 1.07 -1.36", "N 1.83 1.07 -1.36", "N 0.00 -2.12 -1.36", "Al 1.78 1.04 1.95", "Al -1.78 1.04 1.95", "Al 0.00 -2.06 1.95", "N 0.00 0.01 -3.67"], "next_state_found": {"method": "HSE06", "higher_by_eV": {"HSE06": 0.34}, "net_spin_μB": 0, "structure": "One S lies on a 4-fold site of N, with 3 Al at 2.19 Å and 1 Zr at 2.42 Å. One Zr lies 0.60 Å from a 4-fold site of Al, with 4 N at 2.05 to 2.47 Å and 1 S at 2.42 Å. Those two atoms are 2.42 Å apart."}}, {"method": "HSE06", "charge": -1, "stable_for_fermi_levels_eV": [5.54, 5.6], "net_spin_μB": 1, "structure": "One S lies on a 4-fold site of N, with 3 Al at 2.18 to 2.19 Å and 1 Zr at 2.41 Å. One Zr lies 0.61 Å from a 4-fold site of Al, with 4 N at 2.13 to 2.50 Å, 1 S at 2.41 Å and 3 Al at 2.68 to 2.73 Å. Those two atoms are 2.41 Å apart. Its largest moments, in μB, are 0.48 on Zr.", "energy_eV": {"HSE06": -4155.266}, "of_which_Kumagai_Oba_correction_eV": -0.015, "nearest_atoms": ["S -0.03 0.02 1.21", "Zr 0.03 -0.02 -1.21", "N -0.06 -2.15 -1.33", "N 1.82 1.14 -1.33", "Al 1.73 1.05 1.98", "Al -0.03 -2.02 1.98", "Al -1.79 1.05 1.98", "N -1.86 1.10 -1.30", "N -0.04 0.04 -3.70"], "next_state_found": {"method": "HSE06", "higher_by_eV": {"HSE06": 0.13}, "net_spin_μB": 3, "structure": "One S lies on a 4-fold site of N, with 3 Al at 2.18 to 2.19 Å and 1 Zr at 2.43 Å. One Zr lies 0.58 Å from a 4-fold site of Al, with 4 N at 2.16 to 2.49 Å, 1 S at 2.43 Å and 2 Al at 2.70 to 2.71 Å. Those two atoms are 2.43 Å apart. Its largest moments, in μB, are 1.23 on Zr, 0.16 on S, 0.14 on N and 0.13 on N."}}, {"method": "HSE06", "charge": -2, "stable_for_fermi_levels_eV": null, "net_spin_μB": 0, "structure": "One S lies on a 4-fold site of N, with 3 Al at 2.18 Å and 1 Zr at 2.41 Å. One Zr lies 0.64 Å from a 4-fold site of Al, with 4 N at 2.18 to 2.54 Å, 1 S at 2.41 Å and 3 Al at 2.63 to 2.64 Å. Those two atoms are 2.41 Å apart.", "energy_eV": {"HSE06": -4149.248}, "of_which_Kumagai_Oba_correction_eV": 0.339}], "search": {"charges_tried": [-2, -1, 0, 1, 2, 3, 4], "r2SCAN_relaxations_in_the_small_cell": 361, "r2SCAN_relaxations_in_the_main_cell": 25, "HSE06_relaxations": 16}, "host_crystal": {"lattice": "relaxed in r²SCAN", "primitive_cell_Å": ["3.1066 0.0000 0.0000", "-1.5533 2.6904 0.0000", "0.0000 0.0000 4.9785"], "atoms_Å": ["Al 0.0000 1.7936 0.0010", "Al 1.5533 0.8968 2.4902", "N 0.0000 1.7936 1.9008", "N 1.5533 0.8968 4.3900"], "static_permittivity_in_r2SCAN_xx_yy_zz": [7.7, 7.7, 9.1], "supercells": {"small": {"atoms": 72, "nearest_image_Å": 9.6}, "main": {"atoms": 160, "nearest_image_Å": 12.4, "matrix": [[-4, 0, 0], [1, -2, 2], [2, 5, 0]], "k_point": [0.188, 0.145, 0.25]}, "large": {"atoms": 320, "nearest_image_Å": 15.9}}}, "run_times": ["search of many r²SCAN relaxations, four at a time, in the small cell, 11 runs (72 atoms): 353 to 981 s each on 16 vCPUs (AMD EPYC).", "r²SCAN relaxation, in the main cell, 32 runs: 26 to 180 s each on 8 vCPUs (AMD EPYC, Intel Xeon).", "HSE06 band edges, in the primitive cell (4 atoms): 8 s on 32 vCPUs (AMD EPYC).", "r²SCAN band edges, in the primitive cell, 2 runs (4 atoms): 6 to 10 s each on 32 vCPUs (AMD EPYC).", "HSE06 relaxation, in the main cell, 17 runs: 5 to 21 s each on one H100.", "r²SCAN relaxation, in the large cell: 29 s on 32 vCPUs (AMD EPYC).", "r²SCAN relaxation, in the large cell, 4 runs: 5 to 8 s each on one H100.", "PBE0 relaxation, in the main cell, 5 runs: 4 to 12 s each on one H100.", "PBE0 band edges, in the primitive cell (4 atoms): 9 s on 32 vCPUs (AMD EPYC)."]}